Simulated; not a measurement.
{"formula": "C7H7NS4W", "space_group": "P-1", "property": "relaxed structure and formation energy", "method": {"name": "r²SCAN+rVV10", "program": "dft", "known_error": "On molecular and organic crystals with hydrogen in our tests, none with a Hubbard U, it put 14 formation energies 0.1 eV per atom below their measured enthalpies, and made volumes 5% too small, on average. Its competing phases and elements may have used any of our builds. Put on one zero, their energies agreed within 0.13 meV per atom in nine of ten, but about one magnetic run in fifty ended in another state."}, "notes": ["A learned potential took the relaxation's first steps, and DFT finished it. No distortion of lower symmetry was looked for, except any that an order of spins or orbitals brings, so the crystal may be unstable against one.", "The values with spin–orbit coupling rest on a further run, with no atom moved. All the others leave it out.", "The hull is built from a list of measured and predicted phases of these elements, in the same method. Most of those were relaxed by a learned potential and then loosely by DFT, which in a few left the potential's cell as it was.", "In our tests the cohesive energies of 22 transition metals missed by 0.4 eV per atom on average, and a compound carries its elements' errors in proportion.", "The formation energy leaves out zero-point energy, which matters with so much hydrogen.", "The cohesive energy is relative to free atoms, and not to free molecules.", "An organic compound can lie far above the hull and still keep, since its bonds change only over high barriers.", "The groups are judged by their atoms' distances, and leave out bonds to metals.", "A label such as H1 counts that element's sites, in the structure's order.", "Our list of phases has no other structure of this formula, so none was compared."], "caution": "Some of these results are doubtful; see the notes after them.", "values": {"formation_energy_eV_per_atom": -0.124, "energy_above_hull_meV_per_atom": 172, "cohesive_energy_eV_per_atom": 4.92, "band_gap_eV": 1.57, "gap_is_direct": false, "least_direct_gap_eV": 1.64, "density_g_per_cm3": 2.71, "volume_Å3_per_atom": 12.78, "magnetic_order": "none", "formation_energy_with_spin_orbit_eV_per_atom": -0.121, "band_gap_with_spin_orbit_eV": 1.58, "least_direct_gap_with_spin_orbit_eV": 1.64, "covalent_groups_of_non_metals_per_formula_unit": {"C7H7NS2": 1}, "dimensions_of_bonding": 0, "is_polar": false, "nearest_neighbours_Å": {"H–C": 1.08, "N–C": 1.35, "C–S": 1.81, "W–S": 2.14}, "neighbours": {"N": "2 C at 1.35 Å (119° apart) and 1 W at 2.26 Å", "H1, H2, H3, H4, H5, H6 and H7": "1 C at 1.08 to 1.10 Å", "W": "4 S (1 at 2.14, 1 at 2.16 and 2 at 2.33 Å) and 1 N at 2.26 Å [WS₄N square pyramid]", "C1, C3 and C4": "1 H at 1.08 to 1.09 Å and 2 C at 1.38 to 1.39 Å (C–C–C 119°)", "C2 and C5": "1 N at 1.35 Å and 2 C at 1.38 to 1.49 Å", "C6 and C7": "2 H at 1.09 to 1.10 Å (107° apart), 1 C at 1.49 Å and 1 S at 1.81 Å (C–C–S 112 to 113°)", "S1 and S4": "1 C at 1.81 Å and 1 W at 2.33 Å (C–S–W 102 to 103°)", "S2 and S3": "1 W at 2.14 to 2.16 Å"}, "lowest_mixture_of_other_formulas": [{"formula": "C", "share_of_atoms": 0.312}, {"formula": "(NH4)2S5", "space_group": "P2_1/c", "share_of_atoms": 0.25, "formation_energy_eV_per_atom": -0.3, "structure_is_from": "the Materials Project"}, {"formula": "CH4", "space_group": "I-43m", "share_of_atoms": 0.188, "formation_energy_eV_per_atom": -0.258, "structure_is_from": "the Materials Project"}, {"formula": "WS2", "space_group": "P6_3/mmc", "share_of_atoms": 0.125, "formation_energy_eV_per_atom": -0.916, "structure_is_from": "the Materials Project"}, {"formula": "(NH4)2WS4", "space_group": "Pnma", "share_of_atoms": 0.125, "formation_energy_eV_per_atom": -0.471, "structure_is_from": "the Materials Project"}], "energy_above_that_mixture_meV_per_atom": 172}, "measured": ["Measured at 296 K: a = 7.636 Å, b = 8.620 Å, c = 9.455 Å, α = 73.60°, β = 75.56° and γ = 64.25° (Inorganic Chemistry, 2002; COD 4318343). The relaxed volume is 3.9% smaller. In the measured cell, the relaxed fractional coordinates put every atom but H within 0.10 Å of its measured place, and every H within 0.20 Å. A measured place of H is often rough, above all where it was found with X-rays, which hardly see H and put it too near the atom that it is bonded to.", "Measured: volume 13.30 Å³/atom (296 K, diffraction)."], "structure": {"cell": {"a": 7.49, "b": 8.498, "c": 9.387, "alpha": 73.13, "beta": 74.86, "gamma": 64.94}, "sites": [["N", "2i", 0.0633, 0.0301, 0.2476], ["H", "2i", 0.076, 0.2909, 0.8788], ["H", "2i", 0.259, 0.6128, 0.1915], ["H", "2i", 0.2655, 0.6488, 0.8958], ["H", "2i", 0.321, 0.9808, 0.8637], ["H", "2i", 0.4095, 0.7284, 0.7329], ["H", "2i", 0.4396, 0.6714, 0.3513], ["H", "2i", 0.5054, 0.8147, 0.1877], ["W", "2i", 0.1606, 0.2237, 0.2989], ["C", "2i", 0.0368, 0.1998, 0.8444], ["C", "2i", 0.1187, 0.9168, 0.7894], ["C", "2i", 0.15, 0.7461, 0.1944], ["C", "2i", 0.1727, 0.0294, 0.8357], ["C", "2i", 0.1952, 0.8627, 0.2418], ["C", "2i", 0.259, 0.7316, 0.7818], ["C", "2i", 0.3918, 0.8083, 0.288], ["S", "2i", 0.1861, 0.6319, 0.6716], ["S", "2i", 0.1914, 0.3495, 0.4537], ["S", "2i", 0.2945, 0.3131, 0.0741], ["S", "2i", 0.3842, 0.9495, 0.4032]], "relaxed_in": "r²SCAN+rVV10", "before_relaxation": {"source": "a measured one from the Crystallography Open Database", "space_group": "P-1", "cell": {"a": 7.636, "b": 8.62, "c": 9.455, "alpha": 73.6, "beta": 75.56, "gamma": 64.25}, "sites": [["N", "2i", 0.0635, 0.0333, 0.2469], ["H", "2i", 0.0755, 0.2739, 0.8716], ["H", "2i", 0.2399, 0.6313, 0.1908], ["H", "2i", 0.2565, 0.6556, 0.8836], ["H", "2i", 0.3052, 0.9827, 0.8552], ["H", "2i", 0.386, 0.7238, 0.7403], ["H", "2i", 0.4299, 0.6891, 0.3419], ["H", "2i", 0.4846, 0.8175, 0.1965], ["W", "2i", 0.1607, 0.2226, 0.2982], ["C", "2i", 0.042, 0.1918, 0.8377], ["C", "2i", 0.1179, 0.9116, 0.7882], ["C", "2i", 0.143, 0.7515, 0.1989], ["C", "2i", 0.1722, 0.0227, 0.8318], ["C", "2i", 0.1908, 0.8668, 0.2428], ["C", "2i", 0.253, 0.7263, 0.7812], ["C", "2i", 0.3875, 0.8104, 0.287], ["S", "2i", 0.1814, 0.6303, 0.6699], ["S", "2i", 0.1968, 0.3449, 0.4506], ["S", "2i", 0.286, 0.3099, 0.0776], ["S", "2i", 0.384, 0.9493, 0.4005]]}}, "notes_on_the_results": {"notes": ["The strongest bonds, judged by their lengths, form separate WC₇NH₇S₄ groups, and the shortest contact between those is H–H at 2.46 Å. Between atoms other than H it is S–S at 3.05 Å.", "The formation energy is relative to N₂ molecules, H₂ molecules, bcc W, graphite and orthorhombic S₈.", "No moments survive from a start with parallel spins.", "The band gap is indirect, from the zone-boundary point k = (0, 0.5, 0.5) to the zone-boundary point k = (0.5, 0.5, 0.5). The least direct gap lies at a point near k = (0.33, 0.38, 0.59). Here k is in the reciprocal axes of the conventional cell.", "In our tests on crystals of molecules, so narrow a gap in r²SCAN+rVV10 was typically 25 to 40% narrower than HSE06's."]}, "run_times": {"relaxation_and_ground_state": ["The learned potential PET-MAD, first guess at the structure, which DFT may not use (40 atoms): 21 s on 4 vCPUs (Intel Xeon).", "r²SCAN+rVV10 single point, 2 runs (40 atoms): 6 s (12 k-points) and 11 s (18 k-points, spin-polarised) on 16 vCPUs (AMD EPYC).", "r²SCAN+rVV10 relaxation, 2 runs (40 atoms): 28 s (80 k-points, 2 steps) and 29 s (18 k-points, 14 steps) on 16 vCPUs (AMD EPYC).", "r²SCAN+rVV10 single point with band energies, 3 runs (40 atoms, 3×3×3 k-mesh): from 9 s (bands at 15 k-points) to 17 s (bands at 93 k-points) on 16 vCPUs (AMD EPYC), summing to 37 s.", "r²SCAN+rVV10+SOC single point with band energies (40 atoms, 12 k-points, bands at 14 k-points): 19 s on 16 vCPUs (AMD EPYC).", "Together these used 36 vCPU-minutes."]}}